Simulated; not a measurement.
{"formula": "Ti5Zn2In", "space_group": "I4/mmm", "property": "relaxed structure and formation energy", "method": {"name": "r²SCAN", "program": "dft", "known_error": "On alloys and other crystals with few anions or none in our tests, it missed measured formation enthalpies by 0.05 eV per atom and volumes by 1.5% on average. Its competing phases and elements may have used any of our builds. Put on one zero, their energies agreed within 0.13 meV per atom in nine of ten, but about one magnetic run in fifty ended in another state."}, "notes": ["A learned potential took the relaxation's first steps, and DFT finished it. No distortion of lower symmetry was looked for, except any that an order of spins or orbitals brings, so the crystal may be unstable against one.", "The hull is built from a list of measured and predicted phases of these elements, in the same method. Most of those were relaxed by a learned potential and then loosely by DFT, which in a few left the potential's cell as it was.", "In our tests the cohesive energies of 22 transition metals missed by 0.4 eV per atom on average, and a compound carries its elements' errors in proportion.", "The states at the Fermi level are averaged over about 0.1 eV.", "A label such as Ti1 counts that element's sites, in the structure's order.", "The formation energy is relative to ω-Ti (lower in r²SCAN than its usual form), hcp Zn and tetragonal In.", "Our list of phases has no other structure of this formula, so none was compared.", "r²SCAN can give a metal moments that are too large, or that the real one lacks, and can choose the wrong order."], "caution": "Some of these results are doubtful; see the notes after them.", "structure": {"cell": {"a": 4.065, "c": 16.299}, "sites": [["Ti", "2a", 0, 0, 0], ["Ti", "8g", 0, 0.5, 0.1338], ["Zn", "4e", 0, 0, 0.2507], ["In", "2b", 0, 0, 0.5]], "relaxed_in": "r²SCAN", "before_relaxation": {"source": "a calculated one from the Alexandria database", "space_group": "I4/mmm", "cell": {"a": 4.074, "c": 16.227}, "sites": [["Ti", "2a", 0, 0, 0], ["Ti", "8g", 0, 0.5, 0.1316], ["Zn", "4e", 0, 0, 0.2503], ["In", "2b", 0, 0, 0.5]]}}, "values": {"formation_energy_eV_per_atom": -0.215, "energy_above_hull_meV_per_atom": 15, "cohesive_energy_eV_per_atom": 3.81, "band_gap_eV": 0.0, "states_at_fermi_level_per_eV_per_atom": 0.57, "unenhanced_sommerfeld_coefficient_mJ_per_K2_per_mol_of_atoms": 1.34, "density_g_per_cm3": 5.98, "volume_Å3_per_atom": 16.83, "magnetic_order": "antiferromagnetic", "kind_of_order_is_decided_in_this_method": false, "net_moment_μB_per_formula_unit": 0.0, "dimensions_of_bonding": 3, "is_polar": false, "nearest_neighbours_Å": {"Ti–Zn": 2.77, "Ti–In": 2.87}, "neighbours": {"Ti1": "4 In at 2.87 Å and 8 Ti at 2.98 Å [cuboctahedron]", "Ti2": "4 Zn (2 at 2.77 and 2 at 2.79 Å), 6 Ti (4 at 2.87 and 2 at 2.98 Å) and 2 In at 2.98 Å [cuboctahedron]", "Zn": "8 Ti (4 at 2.77 and 4 at 2.79 Å) and 4 Zn at 2.87 Å [cuboctahedron]", "In": "12 Ti (4 at 2.87 and 8 at 2.98 Å) [cuboctahedron]"}, "lowest_mixture_of_other_formulas": [{"formula": "Ti3In", "space_group": "I4/mmm", "share_of_atoms": 0.5, "formation_energy_eV_per_atom": -0.197, "structure_is_from": "the Materials Project"}, {"formula": "TiZn", "space_group": "P4/mmm", "share_of_atoms": 0.5, "formation_energy_eV_per_atom": -0.263, "structure_is_by_analogy": true}], "energy_above_that_mixture_meV_per_atom": 15}, "notes_on_the_results": {"notes": ["The magnetic order is undecided, since the lowest states are too close to rank with confidence."]}, "run_times": {"relaxation_and_ground_state": ["The learned potential PET-MAD, first guess at the structure, which DFT may not use (8 atoms): 20 s on 4 vCPUs (AMD EPYC).", "r²SCAN single point (8 atoms, 64 k-points, spin-polarised): 15 s on 4 vCPUs (AMD EPYC).", "r²SCAN relaxation, 2 runs (spin-polarised): 14 s (8 atoms, 400 k-points, 5 steps) and 23 s (16 atoms, 392 k-points, 4 steps) on 16 vCPUs (AMD EPYC).", "r²SCAN single point, 13 runs: from 7 s (8 atoms, 243 k-points, light settings) to 41 s (8 atoms, 784 k-points, spin-polarised) on 4 vCPUs (AMD EPYC), summing to 4.7 min.", "r²SCAN single point, 5 runs (16 atoms, spin-polarised): from 13 s to 17 s (both of those: 144 k-points, light settings) on 16 vCPUs (AMD EPYC), summing to 72 s.", "r²SCAN single point with band energies (16 atoms, 392 k-points, bands at 103 k-points, spin-polarised): 27 s on 16 vCPUs (AMD EPYC).", "Together these used 57 vCPU-minutes."]}}